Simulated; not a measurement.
{"step": "SiH2I2* → SiH2I* + I*", "covered_by": "Co*, 6 in the cell, or 5.4 a nm²", "face": "CoSi₂(111)", "about": "Part of a network of reactions for the thermal atomic layer deposition of CoSi2 on itself. The slab was cut from the crystal at rev-vdW-DF2's lattice (a = 5.349 Å), and is 10.7 Å thick, with its lowest 50% of atoms held and Si outermost. In rev-vdW-DF2 it had the lowest surface energy of 18 endings of 9 low-index faces that aren't polar, each in its smallest cell, at chemical potentials midway between those of the film's equilibria with its two neighbouring solids. In rev-vdW-DF2's tests of this slab with Cl, CO and an adatom, a finer k-mesh than the energies' moved an energy of adsorption by up to 0.02 eV (1.6%), a wider cell (where the site was the same) by 0.01 eV (1.2%), and more held layers by 0.09 eV (7.5%), where the percentages are of those energies' mean size.", "method": "Plane-wave PAW DFT in our DFT code. rev-vdW-DF2 made the structures and vibrations, from starts that learned potentials proposed, and r²SCAN+rVV10, optB88-vdW and RPBE are single points on those structures. optB88-vdW is close kin to rev-vdW-DF2, so their agreement shows little. RPBE has no dispersion, so it binds large fragments too weakly, to the slab and to each other. A star marks what is adsorbed. Energies are electronic, with no zero-point energy unless they say so. PET-MAD ran with D3 dispersion. The slab is Co36Si72, with its lowest 54 atoms held, in a cell of 1.12 nm² by 27.5 Å, with a dipole correction. Its k-mesh is 2×2 shifted for structures and 3×3 shifted for energies, which are extrapolated from a Gaussian smearing of 0.2 eV. Each energy had a search for lower electronic states. rev-vdW-DF2's also tested for a magnet, and the other methods have spin only where it found one. But r²SCAN+rVV10, which favours magnets, was tried with spin on this layer in any case. In a bond or a structure the slab's atoms are marked (s) and the layer's (l), and z is from the slab's highest atom under the layer alone. Atoms count as bonded within 1.22 times the sum of their covalent radii plus 0.1 Å, and hollows of different stacking aren't told apart. Wavenumbers are with the slab held still, so by the reduced mass the stretch of a bond to one of its atoms is too low, by up to about half where that atom is much the lighter. The layer is held still too, so the stretch of a heavy atom's bond to one of its light atoms can be several times too low. The layer serves as the surface. Its atoms stay near their places in the lowest arrangement found in which all touch the slab, and none of the slab's moves by over about 1.8 Å. Each energy is taken against that layer alone. Whatever the equation names is added to the whole layer. Whether such a layer would form, or last at a process's temperature, isn't tested here. Each reactant and product is at its lowest found, in a cell of its own with the whole layer.", "the_layer_alone_in_rev-vdW-DF2": {"copies_by_their_bonds": {"Co to 3 Co and 4 Si": 6}}, "search": "The learned potential PET-MAD began 18 scans and 40 guesses with the bonds half made, and refined the lowest. DFT tried 2 of its lowest paths, and a lower one may exist. Moves between sites are taken to be faster than the step.", "known_errors": ["Against 15 barriers of small molecules on Ru, Rh, Ir and NiAl, derived from measurements (three are those of functionals that match molecular beams, one of them RPBE), the mean absolute error was 0.41 eV (46% of the mean size) in rev-vdW-DF2, 0.50 (55%) in r²SCAN+rVV10, 0.35 (39%) in optB88-vdW and 0.16 (18%) in RPBE. On average rev-vdW-DF2 put the 7 from the gas 0.56 eV (77%) too low, the 5 splittings on the surface 0.29 eV (31%) too low and the 3 recombinations 0.28 eV (22%) too high. In rev-vdW-DF2, 29 differences between them of over 0.2 eV (0.87 on average) were 58% off, and 86% had the right sign. So rev-vdW-DF2 missed our pass mark (0.2 eV and 25%, with differences under 50% off and 85% right in sign). RPBE met it. Trends between faces are barely tested. No measured case had a halogen, a precursor or a large ligand, or was on Mo or a silicide.", "That check is of clean faces. Among spectators only two values were checked, water's binding among O on Ru and CO's barrier to burning among O on Rh (with 0.44 of a layer, against the measured 0.5), and the mean absolute error was 0.18 eV (20% of the mean size) in rev-vdW-DF2, 0.33 (37%) in r²SCAN+rVV10, 0.18 (21%) in optB88-vdW and 0.27 (30%) in RPBE. These are too few for a pass.", "A lower arrangement may exist. A fragment that is no step's reactant has seldom had such a start.", "Of 161 random states and tops on covered faces, a search twice as long from another seed found one lower by over 0.1 eV for 29 (18%), by 1.12 eV at most, and only a higher one for 25. It found one for 1 of the 2 that had none.", "In 14 random cases with no spin in the narrower cells, VASP's r²SCAN+rVV10 gave the saddles' heights over their two ends within 0.008 eV of this program's on average (1.0% of their mean size), and 0.04 eV at worst."], "outcome": "The top is a saddle that was converged on DFT's forces, with a negative curvature along its mode. DFT relaxations from its two sides gave the structures before and after it. Those could stop at 0.05 eV/Å, so either may be a shelf and no true minimum. The Si–I distance is already 3.14 Å in the minimum before this saddle, which is past what counts as a bond. ", "top_above_the_reactants_eV": {"covered": {"rev-vdW-DF2": 0.15, "r²SCAN+rVV10": 0.42, "optB88-vdW": 0.06, "RPBE": 0.16, "range": "0.36 eV, 182% of their mean size (0.36 eV without RPBE)"}, "clean": {"rev-vdW-DF2": 0.34, "r²SCAN+rVV10": 0.24, "optB88-vdW": 0.46, "RPBE": 0.57}}, "top_above_the_free_molecule_eV": {"covered": {"rev-vdW-DF2": -2.7, "r²SCAN+rVV10": -2.57, "optB88-vdW": -2.73, "RPBE": -1.46, "range": "1.27 eV, 54% of their mean size (0.16 eV without RPBE)", "signs": "agree"}, "clean": {"rev-vdW-DF2": -0.19, "r²SCAN+rVV10": -0.29, "optB88-vdW": -0.17, "RPBE": 0.8}}, "top_above_the_products_eV": {"covered": {"rev-vdW-DF2": 1.55, "r²SCAN+rVV10": 1.74, "optB88-vdW": 1.28, "RPBE": 1.46, "range": "0.46 eV, 31% of their mean size (0.46 eV without RPBE)"}, "clean": {"rev-vdW-DF2": 1.67, "r²SCAN+rVV10": 1.81, "optB88-vdW": 1.61, "RPBE": 1.6}}, "reaction_energy_eV": {"covered": {"rev-vdW-DF2": -1.4, "r²SCAN+rVV10": -1.32, "optB88-vdW": -1.22, "RPBE": -1.3, "range": "0.18 eV, 14% of their mean size (0.18 eV without RPBE)", "signs": "agree"}, "clean": {"rev-vdW-DF2": -1.33, "r²SCAN+rVV10": -1.57, "optB88-vdW": -1.15, "RPBE": -1.03}}, "rise_of_the_top_from_the_clean_face_eV": {"rev-vdW-DF2": -2.51, "r²SCAN+rVV10": -2.28, "optB88-vdW": -2.56, "RPBE": -2.26, "range": "0.30 eV, 12% of their mean size (0.28 eV without RPBE)", "signs": "agree"}, "rates": {"about": "By transition-state theory, at kT/h over the highest in free energy of the top and the two sides, with no tunnelling, diffusion or count of equivalent paths. Where two fragments meet, a constant is per site, and is to be multiplied by both coverages. The adsorbate's atoms vibrate harmonically on a rigid slab, with imaginary modes and those under 50 cm⁻¹ raised to that, which understates the entropy of what is loosely bound. They leave out the layer's own vibrations and the entropy of its arrangements.", "°C": [200, 300, 400], "forward": {"rev-vdW-DF2_zero_point_change_to_the_top_eV": 0.02, "rev-vdW-DF2_prefactor_over_the_top_at_300_°C_per_s": "3.3e+12", "log10_rate_constant_per_s": {"rev-vdW-DF2": [10.7, 11.0, 11.2], "r²SCAN+rVV10": [7.8, 8.7, 9.2], "optB88-vdW": [11.6, 11.8, 11.9], "RPBE": [10.6, 10.9, 11.2], "range": [3.8, 3.1, 2.7], "range_without_RPBE": [3.8, 3.1, 2.7]}}, "backward": {"rev-vdW-DF2_zero_point_change_to_the_top_eV": 0.02, "rev-vdW-DF2_prefactor_over_the_top_at_300_°C_per_s": "5.7e+12", "log10_rate_constant_per_s": {"rev-vdW-DF2": [-4.1, -1.1, 1.0], "r²SCAN+rVV10": [-6.0, -2.7, -0.4], "optB88-vdW": [-1.1, 1.3, 3.1], "RPBE": [-3.0, -0.3, 1.7], "range": [4.9, 4.0, 3.5], "range_without_RPBE": [4.9, 4.0, 3.5]}}, "from_the_gas": {"about": "Of an ideal gas that is trapped at every collision, and then either leaves or takes this step, on 15 sites a nm².", "collisions_per_site_and_s_at_10_Pa": [4800.0, 4400.0, 4000.0], "log10_chance_per_collision": {"rev-vdW-DF2": [0.0, 0.0, 0.0], "r²SCAN+rVV10": [0.0, 0.0, 0.0], "optB88-vdW": [0.0, 0.0, 0.0], "RPBE": [0.0, 0.0, 0.0], "range": [0.0, 0.0, 0.0], "range_without_RPBE": [0.0, 0.0, 0.0]}}}, "in_rev-vdW-DF2": {"apart": {"SiH2I2*": "I to 1 Co (×2); Si to 1 Co and 1 Si; H to 1 Co", "I*": "I to 3 Co", "SiH2I*": "Si to 4 Co and 3 Si; H to 1 Co (×2); I to 1 Co"}, "along_the_path": {"before": {"eV_against_the_top_on_the_structures_mesh": -0.05, "parting_Si2–I5_Å": 3.14, "bonded": "I to 1 Co; Si to 1 Co and 1 Si; I to 3 Co"}, "top": {"eV_against_the_top_on_the_structures_mesh": 0.0, "parting_Si2–I5_Å": 3.35, "bonded": "I to 1 Co; Si to 1 Co; I to 2 Co"}, "after": {"eV_against_the_top_on_the_structures_mesh": -0.05, "parting_Si2–I5_Å": 3.63, "bonded": "I to 1 Co; Si to 1 Co; I to 2 Co and 1 Si"}}, "at_the_top": {"bonds_to_the_slab_Å": {"I1–Co(l)": [2.55], "Si2–Co(l)": [2.27], "I5–Co(l)": [2.63, 2.64]}, "own_bonds_Å": {"I1–Si2": 2.66, "Si2–H3": 1.5, "Si2–H4": 1.5}, "bader_charge_e": -0.23, "bader_charges_e": {"I1": -0.35, "Si2": 1.63, "H3": -0.64, "H4": -0.64, "I5": -0.23}, "work_function_eV": {"the_layer_alone": 4.79, "with_it": 4.91}, "wavenumbers_cm-1": "15 27 65 69 81 99 110 206 278 395 620 690 884 2083 2103", "structure_Å": "I1 0.00 0.00 2.88; Si2 -1.62 -2.08 2.51; H3 -2.83 -1.37 3.04; H4 -1.10 -2.92 3.64; I5 -4.08 -4.35 2.32; Co(l) 0.25 0.45 0.38; Co(l) -1.69 -2.93 0.41; Co(l) -3.49 -6.03 0.38; Co(l) -5.25 -3.00 0.39"}}, "notes": ["SiH2I2* is bound differently on the clean face (no bond to the slab), so the two faces' values are of unlike states.", "The two faces' tops are bound in unlike ways, so their difference includes a change of path."], "doubts": ["Some of these results are doubtful; see the notes after them."], "notes_on_the_results": {"doubts": ["SiH2I2* has a moment in r²SCAN+rVV10 that differs from rev-vdW-DF2's by over 2 μB, so that energy may include the slab's own magnetism.", "In rev-vdW-DF2 2 of 5 starts of SiH2I2* didn't stay as they were. The lowest of those became SiHI2* + H*, 0.07 eV below the given state, which may be short-lived.", "On PET-MAD 79 of 112 starts of SiH2I2* broke up, so it may split as it lands. Its state is only the lowest that stayed whole.", "I* has a moment in r²SCAN+rVV10 that differs from rev-vdW-DF2's by over 2 μB, so that energy may include the slab's own magnetism.", "SiH2I* has a moment in r²SCAN+rVV10 that differs from rev-vdW-DF2's by over 2 μB, so that energy may include the slab's own magnetism.", "On a rigid slab the saddle has no imaginary mode, so its lowest one is left out of the rates.", "The top has a moment in r²SCAN+rVV10 that differs from rev-vdW-DF2's by over 2 μB, so that energy may include the slab's own magnetism.", "The layer alone has a moment in r²SCAN+rVV10 that differs from rev-vdW-DF2's by over 2 μB, so that energy may include the slab's own magnetism.", "In rev-vdW-DF2 the minimum just after the top is shallow, and lies about 1.51 eV above the products' own states. The way on from there wasn't followed, so the barrier may be too low."]}, "run_times": ["a search for a fragment's layers with the learned potential PET-MAD (134 atoms): 1,951 s on 16 vCPUs (AMD EPYC).", "anneals by molecular dynamics, and relaxations with a learned potential, and not DFT (114 atoms): 98 s on one shared H100.", "relaxations with a learned potential, and not DFT (114 atoms): 1 s on one shared H100.", "rev-vdW-DF2 relaxation of a slab in our DFT code, 4 runs (114 atoms): 121 to 277 s each on 16 vCPUs (AMD EPYC).", "rev-vdW-DF2 single point on a slab in our DFT code, with a search for lower electronic states, 3 runs (114 to 119 atoms): 68 to 628 s each on 16 vCPUs (AMD EPYC, Intel Xeon).", "a search for a fragment's poses with the learned potential PET-MAD (119 atoms): 1,533 s on 16 vCPUs (Intel Xeon).", "a search for a step's saddles with the learned potential PET-MAD (119 atoms): 2,188 s on 16 vCPUs (Intel Xeon).", "rev-vdW-DF2 search for a saddle and its ends in our DFT code, with the learned potential PET-MAD choosing the steps, 4 runs (119 atoms): 183 to 1,299 s each on 16 vCPUs (AMD EPYC, Intel Xeon).", "r²SCAN+rVV10 single point on a slab in our DFT code, with a search for lower electronic states, 2 runs (114 to 119 atoms): 173 to 185 s each on 16 vCPUs (AMD EPYC).", "optB88-vdW single point on a slab in our DFT code, with a search for lower electronic states, 2 runs (114 to 119 atoms): 67 to 80 s each on 16 vCPUs (AMD EPYC, Intel Xeon).", "RPBE single point on a slab in our DFT code, with a search for lower electronic states, 2 runs (114 to 119 atoms): 55 to 89 s each on 16 vCPUs (AMD EPYC, Intel Xeon).", "r²SCAN+rVV10 single point on a slab in our DFT code, with a search for lower electronic states, 2 runs (114 to 119 atoms): 503 to 548 s each on 32 vCPUs (AMD EPYC, Intel Xeon).", "rev-vdW-DF2 force constants of an adsorbate by finite differences in our DFT code (119 atoms): 370 s on 16 vCPUs (AMD EPYC)."]}